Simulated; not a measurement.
{"formula": "CdCr2S4", "space_group": "Fd-3m", "property": "relaxed structure and ground state", "method": {"name": "optB88-vdW", "program": "VASP 6.6.1", "in_general": "The crystal is relaxed with density functional theory in VASP, a plane-wave PAW code, using optB88-vdW, a nonlocal van der Waals functional, with spin. DFT starts from a learned potential's guess (PET-MAD or PET-OMat) where that lies near the starting structure, and from the starting structure too where the guess goes far. A few collinear magnetic orders are tried wherever a moment survives, and the relaxation keeps the starting symmetry unless such an order lowers it. All this is at 0 K, for perfectly ordered crystals, without zero-point energy, spin–orbit coupling or a Hubbard U. VASP gives the energies, forces and stresses, and our own optimiser moves the atoms and the cell, with the stress corrected for the finite cutoff.", "caveats": ["This functional's exchange is a GGA's, which makes a magnetic insulator's gap far too narrow, or closes it. In our test rev-vdW-DF2 gave NiCl₂ 1.0 eV, where HSE06 gave 4.2."]}, "notes": ["This functional's exchange is a GGA's, which makes a magnetic insulator's gap far too narrow, or closes it. In our test rev-vdW-DF2 gave NiCl₂ 1.0 eV, where HSE06 gave 4.2."], "structure": {"origin_choice": 2, "cell": {"a": 10.3}, "sites": [["Cd", "8a", 0.125, 0.125, 0.125], ["Cr", "16d", 0.5, 0.5, 0.5], ["S", "32e", 0.2656, 0.2656, 0.2656]], "relaxed_in": "optB88-vdW", "starting_structure": "a measured one from the Crystallography Open Database", "before_relaxation": {"space_group": "Fd-3m", "origin_choice": 2, "cell": {"a": 10.217}, "sites": [["Cd", "8a", 0.125, 0.125, 0.125], ["Cr", "16d", 0.5, 0.5, 0.5], ["S", "32e", 0.2643, 0.2643, 0.2643]]}}, "values": {"volume_Å3_per_atom": 19.51, "density_g_per_cm3": 4.19, "formation_energy_eV_per_atom": -0.802, "band_gap_eV": 0.5, "least_direct_gap_eV": 0.82, "magnetic_order": "ferromagnetic", "net_spin_moment_μB_per_formula_unit": 6.0, "largest_atomic_spin_moment_μB": 2.73}, "measured": ["Measured at an unlisted temperature: a = 10.217 Å (Physik (Berlin) 180, 244, 1992; COD 1541138). The relaxed volume is 2.5% larger. In the measured cell, the relaxed fractional coordinates put every atom within 0.03 Å of its measured place."], "notes_on_the_results": {"notes": ["Relaxed CdCr₂S₄: space group Fd-3m, 14 atoms in the primitive cell, 19.51 Å³ per atom, 4.19 g/cm³", "Neighbours: Cd has 4 S at 2.51 Å [CdS₄ tetrahedron]. Cr has 6 S at 2.43 Å [CrS₆ octahedron, angles 82 to 98°]. S has 3 Cr at 2.43 Å and 1 Cd at 2.51 Å. The shortest Cr–Cr distance is 3.64 Å.", "Formation energy: −0.802 eV per atom, from hcp Cd (space group P6_3/mmc), antiferromagnetic bcc Cr (space group Im-3m) and orthorhombic S₈ (space group Fddd).", "Magnetism: ferromagnetic, with a net moment of 6.00 μB per formula unit (μ₀M = 0.512 T). The moments within atomic spheres, whose radii are about 0.4 of each atom's shortest bond and so grow with it, are Cr 2.73, S −0.06 μB.", "This is the lowest state found from six collinear starts. On the structure relaxed from parallel spins, rougher runs with fewer k-points give the states these energies in meV per Cr, by the share of Cr–Cr pairs that are opposed: parallel, 0; 1/4 at 3.64 Å and half at 6.31 Å, +7.8; 1/3 at 3.64 Å and 2/3 at 6.31 Å, +9.6; 2/3 at 3.64 Å and 1/3 at 6.31 Å, +32. With each relaxed and with the full k-points, the best other state lies 6.5 meV per Cr higher. The gap depends on that small lead: on the k-points of the final runs in optB88-vdW, the opposed order at +6.5 meV per Cr has a gap about 0.6 eV wider than this one's. The list leaves out further states, from +43 up.", "Band gap (optB88-vdW): 0.50 eV, from the top of the valence bands at a point near k = (0.6, 0.6, 0) in the majority spin to the bottom of the conduction bands at Γ in the other. The least direct gap within one spin is 0.82 eV, at Γ. Here k is in the reciprocal axes of the conventional cell."]}, "run_times": {"this_calculation": ["VASP, optB88-vdW single point, 6 runs (14 atoms): from 33 s (3×3×3 k-mesh, light settings) to 99 s (4×4×4 k-mesh, spin-polarised) on 16 vCPUs (AMD EPYC), summing to 5.7 min.", "VASP, optB88-vdW single point, 4 runs (28 atoms, 32 k-points, spin-polarised): from 3.1 min (light settings) to 6.8 min on 32 vCPUs, summing to 19 min.", "The learned potential PET-OMat, finite-difference Hessian to precondition DFT's relaxation, 2 runs: 9 s (14 atoms) and 14 s (28 atoms) on 4 vCPUs.", "VASP, optB88-vdW relaxation (14 atoms, 4×4×4 k-mesh, spin-polarised, 3 steps): 4.0 min on 16 vCPUs (AMD EPYC).", "VASP, optB88-vdW relaxation (28 atoms, 16 k-points, spin-polarised, 4 steps): 13 min on 32 vCPUs (AMD EPYC).", "VASP, optB88-vdW single point with band energies (14 atoms, 4×4×4 k-mesh, bands at 43 k-points, spin-polarised): 4.3 min on 16 vCPUs (AMD EPYC).", "Together these used 21 vCPU-hours."]}}